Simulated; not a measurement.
{"material": "amorphous Dy₀.₈Si₀.₂O₁.₆ on SiGe", "family": "amorphous insulators on silicon, germanium and other cubic channels", "design": {"channel": "SiGe", "host": "Dy", "guest": "Si", "share": 0.2, "nitrogen": 0}, "what": "one periodic stack of amorphous Dy₀.₈Si₀.₂O₁.₆ and SiGe(001), with two interfaces", "formula": "Dy36Ge44O88Si53", "method": "A stack is periodic, with two abrupt interfaces on SiGe(001), and has no native oxide, interlayer, hydrogen or fixed charge. The insulator has just enough extra anions to take the electrons of the faces' cut bonds. The channel is an unstrained, ordered cell of eight atoms, and not a random alloy. The insulator was melted and quenched between the faces by the learned potential PET-MAD, with every mass set to 25 u, under restraints that keep the channel whole, its back bonds free of anions, the anions apart and the film unpolarised. Then r²SCAN relaxed it for up to about eight steps at one k-point, with the channel's inner planes held, and lined up the two sides by the potentials at their atoms. The insulator's edges are medians over 6 cells of the glass alone, which PET-MAD quenched and r²SCAN relaxed. They are from PBE0 with 1/ε∞ of exact exchange, in one snapshot of PET-MAD's zero-point and 300 K vibrations. The channel's edges are HSE06's at r²SCAN's lattice, with the valence edge raised as spin–orbit coupling raises r²SCAN's. The code is our DFT code, but for the channel's lattice and spin–orbit shift and the glass's ε∞, which are VASP's.", "check_against_measurements": {"summary": "This method failed its check, against internal photoemission from one group on 12 channels and photoemission from seven groups on silicon. Between channels, a change in the insulator's conduction edge over the channel's valence edge was 0.68 eV off (root mean square), where 0.5 was allowed and predicting no change gives 0.70. A change of insulator was 0.69 eV off for electrons, against 0.64, and 0.87 for holes, against 0.92. Without silica, both were about twice as far off as predicting no change. Against internal photoemission, the conduction edges of insulators other than silica lay 0.5 eV too low on silicon, on average, and 0.5 eV too high on germanium. Barriers for holes were 0.7 eV too high on average, and Al₂O₃'s and HfO₂'s on silicon 0.9 to 2.3 eV too high. Nine of the alloy channels weren't compared, SiGe among them. The channel's gap, which the barrier for electrons subtracts, is unchecked, as are the density, the permittivity and the bonds.", "properties": {}}, "known_limit": "Where our DFT code holds a lanthanide's 4f shell in the core, it uses pslibrary's PAW files with an added f projector. That projector was set by agreement with VASP, so a repeat in VASP isn't wholly independent.", "caveats": ["The potential feels no long-range field, and it sets where the ions near the interface end up, and so the interface's dipole. Melting eight pairs again in r²SCAN moved their mean barriers by up to 0.7 eV, and the standard errors leave that out.", "A stack has a gap if r²SCAN gives it over 0.3 eV at its one k-point. The others are averaged in, and the mean is unsound if they are the majority.", "The learned potential treated Dy as Y. DFT has Dy with its 4f shell in the core, so the edges leave out any 4f levels.", "By our own rule, a cell is partly crystallised if its cations' strongest Bragg peak is over half a perfect crystal's. Glassy ones have 0.15 to 0.4 of it, and some lie between.", "The hybrid's gaps of these glasses can miss those of real films by about 2 eV either way. Silica's is 9.9 eV against a measured 8.9 (Afanas'ev and Stesmans, 2000)."], "this_stack": {"electron_barrier_ev": 1.859, "hole_barrier_ev": 3.381, "r2scan_gap_at_one_k_point_ev": 0.946}, "mean_of_all_stacks": {"electron_barrier_ev": 2.216, "hole_barrier_ev": 3.025, "percent_with_a_gap": 90.0}, "partly_crystallised": false, "strongest_bragg_peak_of_the_cations": 0.354, "mean_atom_of_the_channel_faces": {"bonds_to_insulator_anions": 2.062, "bonds_to_insulator_cations": 0.0, "bonds_along_the_face": 0.0, "share_with_under_four_bonds": 0.0}, "largest_force_left_ev_angstrom": 0.078, "quench_ps": 13.8, "structure_from_learned_potential": {"lattice_angstrom": [[11.106, 0.0, 0.0], [0.0, 11.106, 0.0], [0.0, 0.0, 31.559]], "sites_fractional": [["Si", 0.9888, 0.9632, 0.4447], ["Ge", 0.2611, 0.2691, 0.4423], ["Si", 0.024, 0.5102, 0.4482], ["Ge", 0.2484, 0.71, 0.4454], ["Si", 0.5187, 0.0092, 0.4566], ["Ge", 0.7271, 0.2357, 0.4425], ["Si", 0.4879, 0.4634, 0.4391], ["Ge", 0.7717, 0.7581, 0.4348], ["Si", 0.1199, 0.3785, 0.3981], ["Ge", 0.3795, 0.1107, 0.4017], ["Si", 0.1242, 0.8587, 0.4001], ["Ge", 0.3841, 0.6097, 0.3961], ["Si", 0.6201, 0.3644, 0.3932], ["Ge", 0.8854, 0.116, 0.4018], ["Si", 0.6134, 0.8782, 0.3985], ["Ge", 0.8924, 0.6134, 0.3972], ["Si", 0.0014, 0.2478, 0.3548], ["Ge", 0.2438, 0.9959, 0.3554], ["Si", 0.0053, 0.7454, 0.3523], ["Ge", 0.2446, 0.4985, 0.3519], ["Si", 0.4947, 0.2396, 0.3523], ["Ge", 0.7456, 0.0004, 0.3543], ["Si", 0.5027, 0.7475, 0.3533], ["Ge", 0.748, 0.4991, 0.3533], ["Si", 0.1223, 0.125, 0.3079], ["Ge", 0.3778, 0.375, 0.3079], ["Si", 0.1223, 0.625, 0.3079], ["Ge", 0.3778, 0.875, 0.3079], ["Si", 0.6223, 0.125, 0.3079], ["Ge", 0.8778, 0.375, 0.3079], ["Si", 0.6223, 0.625, 0.3079], ["Ge", 0.8778, 0.875, 0.3079], ["Si", 0.0027, 0.0, 0.2639], ["Ge", 0.2472, 0.25, 0.2639], ["Si", 0.0027, 0.5, 0.2639], ["Ge", 0.2472, 0.75, 0.2639], ["Si", 0.5027, 0.0, 0.2639], ["Ge", 0.7472, 0.25, 0.2639], ["Si", 0.5027, 0.5, 0.2639], ["Ge", 0.7472, 0.75, 0.2639], ["Si", 0.1223, 0.375, 0.2199], ["Ge", 0.3778, 0.125, 0.2199], ["Si", 0.1223, 0.875, 0.2199], ["Ge", 0.3778, 0.625, 0.2199], ["Si", 0.6223, 0.375, 0.2199], ["Ge", 0.8778, 0.125, 0.2199], ["Si", 0.6223, 0.875, 0.2199], ["Ge", 0.8778, 0.625, 0.2199], ["Si", 0.0027, 0.25, 0.176], ["Ge", 0.2472, 0.0, 0.176], ["Si", 0.0027, 0.75, 0.176], ["Ge", 0.2472, 0.5, 0.176], ["Si", 0.5027, 0.25, 0.176], ["Ge", 0.7472, 0.0, 0.176], ["Si", 0.5027, 0.75, 0.176], ["Ge", 0.7472, 0.5, 0.176], ["Si", 0.1223, 0.125, 0.132], ["Ge", 0.3778, 0.375, 0.132], ["Si", 0.1223, 0.625, 0.132], ["Ge", 0.3778, 0.875, 0.132], ["Si", 0.6223, 0.125, 0.132], ["Ge", 0.8778, 0.375, 0.132], ["Si", 0.6223, 0.625, 0.132], ["Ge", 0.8778, 0.875, 0.132], ["Si", 0.0039, 0.0014, 0.0874], ["Ge", 0.2452, 0.2514, 0.0865], ["Si", 0.9913, 0.5115, 0.0887], ["Ge", 0.2559, 0.7456, 0.0878], ["Si", 0.5002, 0.0035, 0.0889], ["Ge", 0.7471, 0.2518, 0.0866], ["Si", 0.5054, 0.5024, 0.085], ["Ge", 0.7455, 0.7511, 0.0843], ["Si", 0.1112, 0.3864, 0.0483], ["Ge", 0.3847, 0.128, 0.043], ["Si", 0.1284, 0.8726, 0.0467], ["Ge", 0.3921, 0.6349, 0.0388], ["Si", 0.626, 0.3786, 0.0398], ["Ge", 0.886, 0.1323, 0.0431], ["Si", 0.6161, 0.8846, 0.043], ["Ge", 0.8872, 0.6414, 0.037], ["Si", 0.9828, 0.2848, 0.0002], ["Ge", 0.2609, 0.9867, 0.0012], ["Si", 0.0457, 0.746, 0.9945], ["Ge", 0.2317, 0.5171, 0.0061], ["Si", 0.5295, 0.228, 0.9981], ["Ge", 0.7404, 0.0182, 0.0011], ["Si", 0.4859, 0.7926, 0.9924], ["Ge", 0.7736, 0.4915, 0.9933], ["O", 0.2075, 0.0468, 0.9533], ["O", 0.2475, 0.4809, 0.5742], ["O", 0.9646, 0.4177, 0.698], ["O", 0.0715, 0.0084, 0.4824], ["Dy", 0.5851, 0.7144, 0.8106], ["O", 0.6091, 0.1279, 0.4593], ["Dy", 0.3348, 0.3048, 0.6115], ["O", 0.48, 0.6405, 0.6833], ["O", 0.0813, 0.975, 0.5757], ["O", 0.9213, 0.9274, 0.8744], ["Dy", 0.3142, 0.8937, 0.798], ["O", 0.4876, 0.0479, 0.7051], ["Si", 0.1654, 0.5259, 0.6156], ["O", 0.3936, 0.704, 0.5829], ["O", 0.7379, 0.5343, 0.9398], ["O", 0.0188, 0.8344, 0.9561], ["O", 0.766, 0.2554, 0.6538], ["O", 0.6722, 0.9284, 0.8317], ["Si", 0.1939, 0.5344, 0.8726], ["Dy", 0.2359, 0.8335, 0.6194], ["O", 0.886, 0.8771, 0.7965], ["O", 0.1445, 0.536, 0.7493], ["O", 0.1931, 0.2529, 0.4932], ["O", 0.4533, 0.362, 0.5576], ["O", 0.2394, 0.2354, 0.811], ["Dy", 0.1497, 0.363, 0.7105], ["O", 0.459, 0.0416, 0.8057], ["O", 0.2788, 0.4052, 0.9726], ["Dy", 0.6453, 0.3645, 0.802], ["O", 0.4168, 0.7455, 0.7681], ["Dy", 0.6184, 0.3987, 0.5997], ["O", 0.6086, 0.1865, 0.585], ["Dy", 0.526, 0.8104, 0.7096], ["O", 0.5525, 0.5327, 0.7757], ["O", 0.0153, 0.3034, 0.824], ["Dy", 0.9626, 0.3252, 0.8972], ["O", 0.6589, 0.8251, 0.66], ["O", 0.3909, 0.366, 0.461], ["O", 0.7877, 0.9594, 0.9516], ["O", 0.6494, 0.4124, 0.8733], ["O", 0.9156, 0.6651, 0.7671], ["Dy", 0.8805, 0.4864, 0.6411], ["O", 0.1049, 0.1676, 0.8818], ["O", 0.9945, 0.248, 0.5919], ["O", 0.6958, 0.7773, 0.7546], ["O", 0.7972, 0.4014, 0.5725], ["O", 0.0565, 0.1836, 0.7001], ["Dy", 0.064, 0.695, 0.7125], ["O", 0.2123, 0.2028, 0.5762], ["Dy", 0.4091, 0.5538, 0.5356], ["Dy", 0.0823, 0.3578, 0.5462], ["Dy", 0.8482, 0.836, 0.651], ["O", 0.4169, 0.0527, 0.4963], ["O", 0.4971, 0.3332, 0.6516], ["Dy", 0.9915, 0.0175, 0.9277], ["O", 0.6027, 0.2714, 0.7314], ["O", 0.7076, 0.3035, 0.4952], ["Dy", 0.6306, 0.2178, 0.9049], ["O", 0.926, 0.6635, 0.6637], ["Dy", 0.7437, 0.5007, 0.5121], ["O", 0.3509, 0.385, 0.7302], ["O", 0.1421, 0.4184, 0.8975], ["Dy", 0.3407, 0.547, 0.7698], ["O", 0.8827, 0.3752, 0.9771], ["Dy", 0.9658, 0.4913, 0.7986], ["Dy", 0.3419, 0.8041, 0.9031], ["Si", 0.1074, 0.1894, 0.8306], ["O", 0.5472, 0.779, 0.9459], ["O", 0.2777, 0.039, 0.7369], ["Dy", 0.4243, 0.1949, 0.7553], ["O", 0.4616, 0.8087, 0.8514], ["Dy", 0.0432, 0.8059, 0.8332], ["O", 0.5841, 0.9075, 0.487], ["Dy", 0.8462, 0.0578, 0.8234], ["Dy", 0.4419, 0.853, 0.5357], ["Dy", 0.5295, 0.2172, 0.5204], ["Si", 0.3442, 0.0219, 0.6905], ["Dy", 0.0957, 0.1133, 0.6334], ["O", 0.5592, 0.033, 0.8902], ["O", 0.3589, 0.8857, 0.6723], ["O", 0.8966, 0.027, 0.6227], ["O", 0.2865, 0.4652, 0.8348], ["Si", 0.737, 0.5263, 0.8876], ["O", 0.202, 0.4129, 0.6478], ["O", 0.6453, 0.1425, 0.9815], ["O", 0.8163, 0.3878, 0.7731], ["O", 0.1333, 0.6005, 0.4629], ["Si", 0.5728, 0.0371, 0.838], ["O", 0.1092, 0.9263, 0.6669], ["Dy", 0.5944, 0.171, 0.6633], ["O", 0.8528, 0.0329, 0.5423], ["O", 0.0432, 0.2266, 0.9583], ["Si", 0.937, 0.9629, 0.5768], ["O", 0.033, 0.5041, 0.5956], ["O", 0.0665, 0.0688, 0.8064], ["O", 0.132, 0.6322, 0.9827], ["O", 0.6963, 0.6599, 0.8692], ["O", 0.6103, 0.8304, 0.5696], ["O", 0.8679, 0.0996, 0.7554], ["O", 0.2773, 0.6267, 0.8976], ["O", 0.3329, 0.7222, 0.4936], ["Si", 0.8414, 0.792, 0.7586], ["O", 0.9102, 0.8512, 0.7174], ["Dy", 0.5504, 0.467, 0.7024], ["O", 0.5997, 0.5624, 0.5619], ["Dy", 0.8144, 0.1958, 0.5851], ["O", 0.8679, 0.4882, 0.8673], ["O", 0.4739, 0.2582, 0.9528], ["O", 0.3702, 0.2684, 0.8812], ["O", 0.1794, 0.65, 0.6416], ["O", 0.3136, 0.9487, 0.5707], ["Dy", 0.5701, 0.6908, 0.6171], ["Dy", 0.6858, 0.8599, 0.9016], ["Dy", 0.8533, 0.2614, 0.7197], ["O", 0.7552, 0.69, 0.4869], ["O", 0.9571, 0.4545, 0.4899], ["O", 0.4511, 0.3217, 0.8065], ["O", 0.8717, 0.879, 0.459], ["O", 0.8866, 0.826, 0.579], ["O", 0.2139, 0.8712, 0.8567], ["O", 0.6787, 0.521, 0.6499], ["Dy", 0.0465, 0.0055, 0.737], ["O", 0.3058, 0.1298, 0.6579], ["O", 0.5523, 0.5203, 0.4804], ["Si", 0.3368, 0.323, 0.8371], ["O", 0.3621, 0.8686, 0.9786], ["Dy", 0.2525, 0.2515, 0.9345], ["O", 0.6503, 0.1648, 0.831], ["Dy", 0.2112, 0.0646, 0.5269], ["Dy", 0.7481, 0.8602, 0.5251], ["O", 0.8302, 0.179, 0.8944], ["O", 0.0932, 0.6042, 0.8433], ["O", 0.1355, 0.8284, 0.7679]]}, "structure_after_r2scan": {"lattice_angstrom": [[11.106, 0.0, 0.0], [0.0, 11.106, 0.0], [0.0, 0.0, 31.559]], "sites_fractional": [["Si", 0.988, 0.9666, 0.4436], ["Ge", 0.2591, 0.2724, 0.4412], ["Si", 0.0231, 0.5133, 0.4466], ["Ge", 0.2449, 0.7134, 0.4445], ["Si", 0.5143, 0.0134, 0.4547], ["Ge", 0.724, 0.237, 0.4415], ["Si", 0.4868, 0.4642, 0.4378], ["Ge", 0.7717, 0.7635, 0.4344], ["Si", 0.1197, 0.3806, 0.3977], ["Ge", 0.3745, 0.1125, 0.4024], ["Si", 0.1223, 0.86, 0.3995], ["Ge", 0.3826, 0.6135, 0.3962], ["Si", 0.6199, 0.3657, 0.3924], ["Ge", 0.8849, 0.1203, 0.402], ["Si", 0.6134, 0.8808, 0.3988], ["Ge", 0.8901, 0.6177, 0.3972], ["Si", 0.0014, 0.2495, 0.3543], ["Ge", 0.2437, 0.9954, 0.3548], ["Si", 0.0051, 0.7458, 0.3516], ["Ge", 0.2451, 0.4996, 0.3516], ["Si", 0.4935, 0.2391, 0.3523], ["Ge", 0.7462, 0.001, 0.3542], ["Si", 0.5042, 0.7492, 0.3531], ["Ge", 0.7484, 0.4996, 0.3527], ["Si", 0.1223, 0.125, 0.3079], ["Ge", 0.3778, 0.375, 0.3079], ["Si", 0.1223, 0.625, 0.3079], ["Ge", 0.3778, 0.875, 0.3079], ["Si", 0.6223, 0.125, 0.3079], ["Ge", 0.8778, 0.375, 0.3079], ["Si", 0.6223, 0.625, 0.3079], ["Ge", 0.8778, 0.875, 0.3079], ["Si", 0.0027, 0.0, 0.2639], ["Ge", 0.2472, 0.25, 0.2639], ["Si", 0.0027, 0.5, 0.2639], ["Ge", 0.2472, 0.75, 0.2639], ["Si", 0.5027, 0.0, 0.2639], ["Ge", 0.7472, 0.25, 0.2639], ["Si", 0.5027, 0.5, 0.2639], ["Ge", 0.7472, 0.75, 0.2639], ["Si", 0.1223, 0.375, 0.2199], ["Ge", 0.3778, 0.125, 0.2199], ["Si", 0.1223, 0.875, 0.2199], ["Ge", 0.3778, 0.625, 0.2199], ["Si", 0.6223, 0.375, 0.2199], ["Ge", 0.8778, 0.125, 0.2199], ["Si", 0.6223, 0.875, 0.2199], ["Ge", 0.8778, 0.625, 0.2199], ["Si", 0.0027, 0.25, 0.176], ["Ge", 0.2472, 0.0, 0.176], ["Si", 0.0027, 0.75, 0.176], ["Ge", 0.2472, 0.5, 0.176], ["Si", 0.5027, 0.25, 0.176], ["Ge", 0.7472, 0.0, 0.176], ["Si", 0.5027, 0.75, 0.176], ["Ge", 0.7472, 0.5, 0.176], ["Si", 0.1223, 0.125, 0.132], ["Ge", 0.3778, 0.375, 0.132], ["Si", 0.1223, 0.625, 0.132], ["Ge", 0.3778, 0.875, 0.132], ["Si", 0.6223, 0.125, 0.132], ["Ge", 0.8778, 0.375, 0.132], ["Si", 0.6223, 0.625, 0.132], ["Ge", 0.8778, 0.875, 0.132], ["Si", 0.0025, 0.0017, 0.0874], ["Ge", 0.2444, 0.2525, 0.0866], ["Si", 0.9911, 0.5103, 0.0883], ["Ge", 0.2539, 0.7472, 0.0881], ["Si", 0.4984, 0.0047, 0.0886], ["Ge", 0.747, 0.2511, 0.0856], ["Si", 0.5041, 0.5025, 0.085], ["Ge", 0.745, 0.7511, 0.0844], ["Si", 0.1099, 0.3846, 0.0474], ["Ge", 0.3808, 0.1286, 0.042], ["Si", 0.126, 0.8732, 0.0468], ["Ge", 0.3849, 0.6317, 0.0391], ["Si", 0.623, 0.3774, 0.0387], ["Ge", 0.8841, 0.1281, 0.0406], ["Si", 0.6136, 0.8836, 0.0427], ["Ge", 0.8848, 0.6402, 0.0362], ["Si", 0.982, 0.2832, 0.9991], ["Ge", 0.2555, 0.9873, 0.0007], ["Si", 0.0422, 0.7478, 0.9948], ["Ge", 0.2255, 0.5168, 0.0044], ["Si", 0.5261, 0.2272, 0.9973], ["Ge", 0.735, 0.0146, 0.9983], ["Si", 0.4762, 0.7903, 0.9952], ["Ge", 0.7728, 0.4886, 0.9928], ["O", 0.2025, 0.0451, 0.9523], ["O", 0.2437, 0.4902, 0.5739], ["O", 0.9632, 0.4269, 0.697], ["O", 0.072, 0.01, 0.4815], ["Dy", 0.5841, 0.717, 0.8099], ["O", 0.6071, 0.1308, 0.4586], ["Dy", 0.3294, 0.3141, 0.61], ["O", 0.4747, 0.65, 0.6847], ["O", 0.0747, 0.9868, 0.5744], ["O", 0.9458, 0.9388, 0.8704], ["Dy", 0.3002, 0.9106, 0.7911], ["O", 0.482, 0.0591, 0.7012], ["Si", 0.1598, 0.5335, 0.6151], ["O", 0.3893, 0.7111, 0.5821], ["O", 0.7428, 0.5332, 0.9388], ["O", 0.0105, 0.8379, 0.9571], ["O", 0.7641, 0.2695, 0.6516], ["O", 0.6714, 0.9339, 0.8302], ["Si", 0.192, 0.5376, 0.8702], ["Dy", 0.2245, 0.8445, 0.6191], ["O", 0.8847, 0.8777, 0.7954], ["O", 0.141, 0.5387, 0.7484], ["O", 0.1914, 0.2595, 0.4923], ["O", 0.4469, 0.3716, 0.5564], ["O", 0.239, 0.243, 0.8081], ["Dy", 0.147, 0.3671, 0.71], ["O", 0.4598, 0.0436, 0.802], ["O", 0.2741, 0.4107, 0.9687], ["Dy", 0.6445, 0.3687, 0.8024], ["O", 0.4145, 0.7576, 0.7709], ["Dy", 0.6122, 0.4087, 0.5982], ["O", 0.6022, 0.1973, 0.5837], ["Dy", 0.5216, 0.8207, 0.7095], ["O", 0.5485, 0.5375, 0.7753], ["O", 0.011, 0.3009, 0.8205], ["Dy", 0.9633, 0.3235, 0.8955], ["O", 0.6534, 0.8332, 0.6598], ["O", 0.3941, 0.3626, 0.4597], ["O", 0.7742, 0.9573, 0.9476], ["O", 0.6499, 0.4095, 0.8734], ["O", 0.9098, 0.6659, 0.7647], ["Dy", 0.8742, 0.4879, 0.6393], ["O", 0.1062, 0.1728, 0.8789], ["O", 0.9863, 0.2609, 0.5906], ["O", 0.6917, 0.7817, 0.7537], ["O", 0.79, 0.4108, 0.5708], ["O", 0.0473, 0.1917, 0.6984], ["Dy", 0.0533, 0.6924, 0.7108], ["O", 0.2034, 0.214, 0.5749], ["Dy", 0.4052, 0.5632, 0.5344], ["Dy", 0.079, 0.3674, 0.5448], ["Dy", 0.8429, 0.8425, 0.6495], ["O", 0.4139, 0.0615, 0.4961], ["O", 0.4921, 0.3416, 0.6507], ["Dy", 0.9826, 0.02, 0.9279], ["O", 0.6014, 0.2776, 0.729], ["O", 0.7055, 0.3069, 0.4941], ["Dy", 0.63, 0.216, 0.9046], ["O", 0.9166, 0.6679, 0.6607], ["Dy", 0.7387, 0.5068, 0.5105], ["O", 0.351, 0.3937, 0.7287], ["O", 0.1393, 0.4209, 0.8939], ["Dy", 0.3369, 0.5571, 0.7682], ["O", 0.881, 0.3726, 0.9764], ["Dy", 0.9631, 0.4931, 0.798], ["Dy", 0.3383, 0.8051, 0.9032], ["Si", 0.1084, 0.1914, 0.8277], ["O", 0.5368, 0.7695, 0.9491], ["O", 0.2727, 0.0509, 0.7338], ["Dy", 0.4233, 0.2033, 0.7528], ["O", 0.4875, 0.8018, 0.8621], ["Dy", 0.0465, 0.8094, 0.8308], ["O", 0.577, 0.912, 0.4866], ["Dy", 0.8458, 0.057, 0.8232], ["Dy", 0.4361, 0.8619, 0.5356], ["Dy", 0.5231, 0.227, 0.5177], ["Si", 0.3387, 0.0325, 0.6874], ["Dy", 0.0867, 0.1262, 0.6313], ["O", 0.5497, 0.0389, 0.8873], ["O", 0.3511, 0.8942, 0.6709], ["O", 0.888, 0.0379, 0.6205], ["O", 0.2869, 0.4715, 0.8322], ["Si", 0.7377, 0.5241, 0.8868], ["O", 0.1957, 0.4196, 0.647], ["O", 0.6431, 0.1437, 0.9802], ["O", 0.8123, 0.3939, 0.7711], ["O", 0.1337, 0.6013, 0.4623], ["Si", 0.5714, 0.0423, 0.8355], ["O", 0.0981, 0.9378, 0.6643], ["Dy", 0.5928, 0.1815, 0.6608], ["O", 0.8473, 0.0412, 0.54], ["O", 0.0434, 0.2294, 0.9564], ["Si", 0.9304, 0.9724, 0.5752], ["O", 0.0283, 0.5119, 0.5946], ["O", 0.0771, 0.0691, 0.8025], ["O", 0.1306, 0.6365, 0.9812], ["O", 0.6966, 0.6557, 0.8675], ["O", 0.6058, 0.8391, 0.5695], ["O", 0.8664, 0.1044, 0.7548], ["O", 0.2738, 0.63, 0.8957], ["O", 0.3289, 0.7296, 0.493], ["Si", 0.8374, 0.7944, 0.7574], ["O", 0.9045, 0.8536, 0.7159], ["Dy", 0.5476, 0.4737, 0.7022], ["O", 0.5937, 0.5722, 0.5607], ["Dy", 0.8074, 0.2052, 0.5818], ["O", 0.867, 0.4853, 0.8649], ["O", 0.469, 0.2545, 0.9517], ["O", 0.3668, 0.2747, 0.8793], ["O", 0.1733, 0.6577, 0.6411], ["O", 0.3079, 0.9578, 0.571], ["Dy", 0.563, 0.6992, 0.6166], ["Dy", 0.6546, 0.8501, 0.9006], ["Dy", 0.8504, 0.2679, 0.7187], ["O", 0.7523, 0.6961, 0.4866], ["O", 0.9557, 0.4591, 0.4888], ["O", 0.4516, 0.3251, 0.805], ["O", 0.87, 0.8843, 0.4586], ["O", 0.8821, 0.8349, 0.5775], ["O", 0.2244, 0.868, 0.8513], ["O", 0.6718, 0.53, 0.6486], ["Dy", 0.039, 0.0108, 0.734], ["O", 0.2952, 0.1384, 0.6549], ["O", 0.5494, 0.5217, 0.4796], ["Si", 0.3361, 0.3288, 0.8351], ["O", 0.3559, 0.8682, 0.9791], ["Dy", 0.2521, 0.2516, 0.933], ["O", 0.6496, 0.1693, 0.8295], ["Dy", 0.2078, 0.0731, 0.5262], ["Dy", 0.7421, 0.8668, 0.5238], ["O", 0.8311, 0.1752, 0.8935], ["O", 0.0916, 0.6081, 0.8409], ["O", 0.1312, 0.8319, 0.7633]]}, "definitions": "The barrier for holes is the channel's valence edge less the insulator's, and that for electrons is the insulator's conduction edge less the channel's. By our own rule, the glass's valence edge passes over one filled level for every 20 anions, which in oxides usually puts it 0.2 to 0.7 eV under the highest, and with nitrogen can put it further. Its conduction edge passes over up to as many empty levels that are spread over fewer than ten atoms.", "run_times": ["r²SCAN and HSE06 on the channel's crystal in our DFT code (8 atoms): 40 s on 16 vCPUs (AMD EPYC).", "melt, quench and vibrations of the glass with PET-MAD, 6 runs (104 atoms): 2,718 to 3,386 s each on 4 vCPUs (AMD EPYC).", "r²SCAN relaxation of the glass in our DFT code, 6 runs (104 atoms): 102 to 587 s each on 16 vCPUs (AMD EPYC, Intel Xeon).", "levels of the glass in our DFT code, once with HSE06 and twice with dielectric-dependent PBE0, 6 runs (104 atoms): 257 to 673 s each on 16 vCPUs (AMD EPYC, Intel Xeon).", "melt and quench of the insulator on the channel with PET-MAD, 10 runs (221 atoms): 556 to 2,001 s each on 16 vCPUs (AMD EPYC, Intel Xeon).", "r²SCAN relaxation of the stack in our DFT code, 10 runs (221 atoms): 196 to 421 s each on 16 vCPUs (AMD EPYC, Intel Xeon)."]}